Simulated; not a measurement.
{"formula": "HfCuZnSn", "space_group": "Pmmm", "property": "optical response and colour of a metal", "method": {"name": "r²SCAN", "program": "dft", "known_error": "In our tests on 21 metals, its reflectance near 633 nm missed the measured one by 4 percentage points in the median, but by 19 to 28 in copper, TiN and AuAl₂, and in an earlier test by 38 in VN."}, "notes": ["The spectrum is that of independent particles, without local fields or spin–orbit coupling. The free electrons' damping isn't calculated, but taken as 0.1 eV. The transitions between bands are smeared by 0.1 eV, and their lifetimes, which would smooth peaks and dips, are left out.", "A reflectance is a flat surface's at normal incidence, and the colour is that of its mirror reflection in daylight. They and ε are means over polarisations. The film is free-standing and has that mean ε, and the sunlight is AM1.5G. The sphere is far smaller than the wavelength, and a value for a range is a mean over photon energy.", "r²SCAN puts the filled d bands of Cu too high, so any transitions from them begin too low, in a true metal by some tenths of an eV.", "The lowest plasmon is taken as the first energy at which ε₁ rises through zero with an ε₂ under 2, or under 5 if that zero is sharp. The strongest peak of energy loss can lie far higher. Over 8 eV ε₁ often grazes zero, so the plasmon can be many eV wide, and another zero could have counted. Its energy hasn't been tested against measurement.", "The remaining notes are on the crystal's structure and ground state.", "r²SCAN puts grey tin, the reference for Sn, about 0.1 eV per atom too far below white tin, the metal (against the real difference in Mehl et al., arXiv:2010.07168). So a metal's formation energy can be about 0.1 eV too high for each Sn atom, as our fit to measured intermetallics also finds, with a wide scatter. That changes its energy above the hull only where elemental Sn is a competing phase."], "values": {"unscreened_plasma_energy_of_free_electrons_eV": 5.14, "least_unscreened_plasma_energy_over_polarisations_eV": 5.01, "polarisation_of_plasmon_and_onset": "none, as they are those of the mean ε", "lowest_plasmon_eV": 15.24, "interband_onset_eV": null, "reflectance_percent": {"450 nm": 52, "550 nm": 52, "633 nm": 49, "650 nm": 49}, "permittivity_at_633_nm": {"ε1": 7.4, "ε2": 19}, "interband_ε2": {"0.5 eV": 18, "0.75 eV": 19, "1 eV": 20, "1.25 eV": 20, "1.5 eV": 18, "2 eV": 19, "3 eV": 13, "5 eV": 12}, "colour_CIELAB": {"L*": 77, "a*": -2, "b*": 0, "C*": 2}, "sunlight_absorbed_by_an_opaque_piece_percent": 46, "daylight_through_a_10_nm_film_percent": 21, "width_of_hyperbolic_range_eV": 0.0, "absorption_of_a_small_sphere_in_water_um2_per_um3": {"400 to 700 nm": 13, "700 to 1350 nm": 6.4}, "mean_interband_ε2_from_800_to_2500_nm": 19}, "structure": {"cell": {"a": 4.081, "b": 4.079, "c": 4.128}, "sites": [["Hf", "1a", 0, 0, 0], ["Cu", "1g", 0, 0.5, 0.5], ["Zn", "1f", 0.5, 0.5, 0], ["Sn", "1d", 0.5, 0, 0.5]], "relaxed_in": "r²SCAN", "starting_structure": "a calculated one from the Alexandria database"}, "ground_state": {"method": "r²SCAN", "program": "dft", "energy_above_hull_meV_per_atom": 54, "magnetic_order": "none"}, "notes_on_the_results": {"notes": ["The free electrons' plasma energy is 5.14 eV (5.3 along a, 5.0 along b and 5.1 along c). The mean ε₁ first rises through zero at 1.16 eV, but with an ε₂ of 21 that is too damped to count as a plasmon. The lowest zero that is sharp, or has little loss, is the plasmon at 15.24 eV.", "Up to 8 eV, the mean ε₂ of the transitions between bands has local peaks of 20 at 1.1 eV and 22 at 2.2 eV. It is already over 1 at 0.3 eV, the lowest energy that is looked at, so no onset is given. A clear window, in which it stays under 1 just above the plasmon, is looked for only where the plasmon lies under 5 eV.", "At 633 nm, depending on the polarisation, it reflects 51% along a, 46% along b and 51% along c, a contrast of 5 points.", "The absorption of a small sphere of it in water has no strong, clear peak between 0.5 and 5 eV, but rises to 43 μm² per μm³ by 5 eV. The sphere's plasmon needs ε₁ near −3.5 and a small ε₂.", "From 2.54 eV to 4.12 eV, ε₁ is negative for one polarisation and positive for another, and that is the widest of several such stretches. But to count as hyperbolic it has to be larger in size than ε₂ in both, and no such range is 0.05 eV wide. Within that stretch it comes nearest at 3.05 eV, where ε is 2.1 + 14i along a, 2.3 + 13i along b and −2.4 + 14i along c."]}, "run_times": {"this_property": ["r²SCAN single point with independent-particle optics (4 atoms, 896 k-points, 448-point k-mesh for the optics, 64 bands, k·p interpolation between the k-points): 53 s on 4 vCPUs (AMD EPYC)."]}}